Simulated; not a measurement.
{"formula": "LiAgSb2Se4", "space_group": "P2/m", "property": "refractive index and optical absorption", "method": {"name": "r²SCAN by independent particles, moved to HSE06's gap, without excitons, local fields, phonons or spin–orbit coupling", "program": "dft", "known_error": "In our tests on 54 crystals with direct gaps over 1.2 eV, it missed the refractive index measured below the gap by 3% on average, while Abbe numbers were about a quarter too high, and absorption near the edge was often only half the measured."}, "notes": ["If p, d or f levels of Sb form a band edge, spin–orbit coupling mixes them, which can brighten a weak or forbidden transition, though not one that parity forbids, and can shrink the spread between polarisations.", "The onsets share the error of HSE06's gap. In our tests on 80 compounds of Cu or Ag, HSE06 missed the measured gap by 0.35 eV on average, and was usually too narrow.", "Coordinates of k are in the reciprocal axes of the conventional cell.", "The remaining notes are on the crystal's structure and ground state.", "r²SCAN puts Cu's and Ag's filled d levels too high, so such a compound's gap is typically 0.6 to 1.1 eV too narrow, and can close."], "caution": "Some of these results are doubtful; see the notes after them.", "structure": {"cell": {"a": 7.004, "b": 4.071, "c": 7.05, "beta": 109.84}, "sites": [["Li", "1a", 0, 0, 0], ["Ag", "1f", 0, 0.5, 0.5], ["Sb", "1e", 0.5, 0.5, 0], ["Sb", "1g", 0.5, 0, 0.5], ["Se", "2m", 0.2448, 0, 0.7485], ["Se", "2n", 0.2452, 0.5, 0.2464]], "relaxed_in": "r²SCAN", "starting_structure": "a calculated one from the Alexandria database"}, "values": {"refractive_index_at_long_wavelengths": 4.2, "electronic_permittivity": 17.7, "refractive_index_at_589_nm": 5.84, "refractive_index_at_589_nm_by_polarisation": {"nearly perpendicular to the bc plane": 5.12, "along b": 6.09, "at 10° from c": 6.26}, "birefringence_at_long_wavelengths": 0.294, "birefringence_at_589_nm": 1.136, "abbe_number": null, "onset_of_direct_absorption_at_1_per_μm_eV": 1.13, "onset_above_band_gap_eV": 0.77, "onset_of_direct_absorption_at_10_per_μm_eV": 1.55, "direct_absorption_at_589_nm_per_μm": 36, "efficiency_of_an_ideal_solar_cell_0.5_μm_thick_by_direct_absorption_percent": 4.4}, "ground_state": {"method": "r²SCAN", "program": "dft", "energy_above_hull_meV_per_atom": 27, "magnetic_order": "none"}, "notes_on_the_results": {"notes": ["Every transition is moved up by 0.20 eV, which makes the least direct gap 0.99 eV, as in HSE06. The band gap in HSE06 is 0.36 eV, and without phonons nothing is absorbed between the two.", "The transition across r²SCAN's least direct gap, at the zone-boundary point k = (0.5, 0, 0), is weak: its Kane energy 2|p|²/m is 0.83 eV, as a mean over polarisations. The first transition at that point whose mean Kane energy is 1 eV or more lies 1.34 eV higher.", "Some polarisation reaches 1 per μm at 1.00 eV, and at 1.45 eV all of them do, a spread of 0.45 eV. The first polarisation lies perpendicular to the bc plane and the last along c, 87° apart.", "Up to 8 eV, the mean ε₂, smoothed by 0.1 eV, has peaks of 34 at 2.8 eV and 4.5 at 6.3 eV.", "Light of 589 nm lies above the direct gap, so the index there is the real part of a complex one, which we haven't tested and which can change fast with the wavelength. The mean index rises by 0.0853 from 656 to 486 nm, for an Abbe number of 56.5, which doesn't count, since the crystal absorbs at or near those wavelengths.", "Sunlight (AM1.5G) offers 67.4 mA/cm² above the band gap of 0.36 eV, of which a film 500 nm thick on a mirror, with no reflection at its front, absorbs 42.0 by direct transitions. With only the radiative loss of a perfect absorber with that gap, a film's efficiency would be 4.4%. With so indirect a gap a real film also absorbs with a phonon's help, as silicon does, and could be far more efficient.", "Spin–orbit coupling, which is left out, narrows the least direct gap by 0.07 eV, and may move the onsets by as much."]}, "run_times": {"this_property": ["HSE06 single point with band energies, 2 runs (8 atoms, 80 k-points): 27 s (bands at 8 k-points) and 35 s (bands at 5 k-points) on 16 vCPUs (Intel Xeon).", "HSE06 single point (8 atoms, 80 k-points): 24 s on 16 vCPUs (Intel Xeon).", "r²SCAN single point with independent-particle optics (8 atoms, 168 k-points, 84-point k-mesh for the optics, 94 bands, k·p interpolation between the k-points): 61 s on 4 vCPUs (Intel Xeon).", "r²SCAN single point with independent-particle optics (8 atoms, 168 k-points, 1 k-point for the optics, 13 empty bands): 29 s on 4 vCPUs (Intel Xeon).", "Together these used 29 vCPU-minutes."]}}